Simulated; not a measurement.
{"formula": "TiRuIr2", "space_group": "P4/mmm", "property": "Mössbauer parameters", "of": {"nucleus": "99Ru"}, "method": {"name": "r²SCAN", "program": "dft", "known_error": "In our tests its isomer shifts missed 11 measured ones by 0.06 mm/s on average, of a range of 1.9."}, "notes": ["The parameters are for atoms at rest. Velocities are for the γ ray of 89.4 keV. The coupling is eQVzz, for the excited level's tabulated quadrupole moment Q of +231 mb (Stone, IAEA, INDC(NDS)-0833, 2021).", "The isomer shift is against Ru metal, from the density at the nucleus by a straight line that is fitted to the measured shifts of 11 sites. Four of those are complex ions, which we calculated in salts of our own choice. We haven't compared this nucleus's calculated couplings with measured ones.", "Spin–orbit coupling is left out, which can move the gradients at and beside Ir. In our tests it moved some heavy elements' by next to nothing, and Bi's in Bi₂Se₃ by over half."], "values": {"sites": {"Ru": {"isomer_shift_mm_per_s": -0.08, "quadrupole_coupling_mm_per_s": 0.08, "Vzz_1e21_V_per_m2": 1.09, "asymmetry": 0, "Vzz_axis": "along c"}}}, "structure": {"cell": {"a": 3.849, "c": 3.831}, "sites": [["Ti", "1a", 0, 0, 0], ["Ru", "1c", 0.5, 0.5, 0], ["Ir", "2e", 0, 0.5, 0.5]], "relaxed_in": "r²SCAN", "starting_structure": "a calculated one from the Alexandria database"}, "ground_state": {"method": "r²SCAN", "program": "dft", "energy_above_hull_meV_per_atom": 53, "magnetic_order": "none"}, "notes_on_the_results": {"notes": ["By Löwdin's projections, Ru's d orbitals hold 7.31 electrons, and dxy + dx²−y² − (dxz + dyz)/2 − dz² is +0.21, with z along the axis of Vzz. These counts move charge from anions to cations, so they compare only between sites with like neighbours, and to about 0.03 electron. A positive imbalance makes Vzz more positive, but uneven p orbitals, which aren't counted, often outweigh it."]}, "run_times": {"this_property": ["r²SCAN single point with electric field gradients (4 atoms, 17,640 k-points): 10 s on 16 vCPUs (AMD EPYC).", "r²SCAN single point with electric field gradients (4 atoms, 6,750 k-points): 34 s on 4 vCPUs (Intel Xeon).", "r²SCAN single point (4 atoms, 3,456 k-points): 36 s on 4 vCPUs (Intel Xeon).", "Together these used 7.3 vCPU-minutes."]}}